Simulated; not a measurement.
{"formula": "C8H6BrN3O2", "space_group": "P-1", "property": "relaxed structure and formation energy", "method": {"name": "r²SCAN+rVV10", "program": "dft", "known_error": "On molecular and organic crystals with hydrogen in our tests, none with a Hubbard U, it put 14 formation energies 0.1 eV per atom below their measured enthalpies, and made volumes 5% too small, on average. Its competing phases and elements may have used any of our builds. Put on one zero, their energies agreed within 0.13 meV per atom in nine of ten, but about one magnetic run in fifty ended in another state."}, "notes": ["The hull is built from a list of measured and predicted phases of these elements, in the same method. Most of those were relaxed by a learned potential and then loosely by DFT, which in a few left the potential's cell as it was.", "The formation energy leaves out zero-point energy, which matters with so much hydrogen, and in our tests those of compounds rich in N–H bonds lay 0.06 to 0.19 eV per atom below their measured enthalpies.", "The cohesive energy is relative to free atoms, and not to free molecules.", "An organic compound can lie far above the hull and still keep, since its bonds change only over high barriers.", "The groups are judged by their atoms' distances, and leave out bonds to metals.", "A label such as C1 counts that element's sites, in the structure's order.", "The formation energy is relative to graphite, H₂ molecules, O₂ molecules, N₂ molecules and solid Br₂.", "Our list of phases has no other structure of this formula, so none was compared.", "In a crystal of molecules, the gap in r²SCAN+rVV10 was typically 35 to 45% narrower than by G₀W₀ in our tests."], "structure": {"cell": {"a": 4.651, "b": 9.473, "c": 9.655, "alpha": 82.43, "beta": 87.23, "gamma": 91.98}, "sites": [["C", "2i", 0.0151, 0.2541, 0.4889], ["C", "2i", 0.066, 0.5749, 0.7546], ["C", "2i", 0.0981, 0.0258, 0.8372], ["C", "2i", 0.1367, 0.3211, 0.2498], ["C", "2i", 0.165, 0.0842, 0.6884], ["C", "2i", 0.1897, 0.6402, 0.5252], ["C", "2i", 0.1852, 0.2313, 0.3732], ["C", "2i", 0.2299, 0.739, 0.2996], ["H", "2i", 0.1287, 1.0075, 0.145], ["H", "2i", 0.0975, 0.5048, 0.8503], ["H", "2i", 0.1367, 0.1088, 0.9032], ["H", "2i", 0.2359, 0.937, 0.8645], ["H", "2i", 0.3447, 0.1503, 0.3774], ["H", "2i", 0.4941, 0.5704, 0.3747], ["O", "2i", 0.3087, 0.7632, 0.1769], ["O", "2i", 0.3585, 0.0452, 0.6154], ["N", "2i", 0.0081, 0.807, 0.3708], ["N", "2i", 0.2322, 0.5552, 0.6414], ["N", "2i", 0.3339, 0.6392, 0.3984], ["Br", "2i", 0.3545, 0.3031, 0.0826]], "relaxed_in": "r²SCAN+rVV10", "before_relaxation": {"source": "a measured one from the Crystallography Open Database", "space_group": "P-1", "cell": {"a": 4.83, "b": 9.645, "c": 9.809, "alpha": 81.54, "beta": 85.74, "gamma": 89.68}, "sites": [["C", "2i", 0.0199, 0.2562, 0.4904], ["C", "2i", 0.0666, 0.5772, 0.7508], ["C", "2i", 0.1168, 0.0301, 0.8357], ["C", "2i", 0.1373, 0.3216, 0.2536], ["C", "2i", 0.1715, 0.087, 0.6871], ["C", "2i", 0.1838, 0.6398, 0.5234], ["C", "2i", 0.1881, 0.234, 0.3759], ["C", "2i", 0.2202, 0.7364, 0.2991], ["H", "2i", 0.074, 0.9988, 0.1466], ["H", "2i", 0.0912, 0.5211, 0.8346], ["H", "2i", 0.1541, 0.1013, 0.8909], ["H", "2i", 0.2348, 0.951, 0.859], ["H", "2i", 0.3253, 0.1658, 0.3796], ["H", "2i", 0.4601, 0.5836, 0.3809], ["O", "2i", 0.2966, 0.7602, 0.1777], ["O", "2i", 0.3528, 0.0462, 0.6138], ["N", "2i", 0.0003, 0.8043, 0.3698], ["N", "2i", 0.2322, 0.5564, 0.6382], ["N", "2i", 0.3244, 0.6387, 0.3966], ["Br", "2i", 0.3529, 0.3029, 0.088]]}}, "values": {"formation_energy_eV_per_atom": -0.229, "energy_above_hull_meV_per_atom": 235, "cohesive_energy_eV_per_atom": 5.09, "band_gap_eV": 2.97, "gap_is_direct": false, "least_direct_gap_eV": 3.16, "density_g_per_cm3": 2.02, "volume_Å3_per_atom": 10.52, "magnetic_order": "none", "covalent_groups_of_non_metals_per_formula_unit": {"C8H6BrN3O2": 1}, "dimensions_of_bonding": 0, "is_polar": false, "nearest_neighbours_Å": {"H–N": 1.04, "C–H": 1.08, "C–O": 1.21, "C–N": 1.32, "C–C": 1.38, "C–Br": 1.89}, "neighbours": {"C1": "2 C at 1.38 and 1.40 Å and 1 N at 1.40 Å", "C2": "1 H at 1.08 Å, 1 N at 1.35 Å and 1 C at 1.39 Å (N–C–C 122°)", "C3": "3 H at 1.09 Å and 1 C at 1.48 Å", "C4": "2 C at 1.39 and 1.40 Å (122° apart) and 1 Br at 1.89 Å", "C5": "1 O at 1.21 Å, 1 N at 1.41 Å and 1 C at 1.48 Å", "C6": "2 N at 1.32 and 1.37 Å and 1 C at 1.40 Å", "C7": "1 H at 1.08 Å and 2 C at 1.38 and 1.40 Å (C–C–C 115°)", "C8": "1 O at 1.21 Å and 2 N at 1.37 and 1.43 Å", "H1, H2, H3, H4 and H5": "1 C at 1.08 to 1.09 Å", "H6": "1 N at 1.04 Å, facing 1 N at 1.79 Å (N–H···N 172°)", "O1 and O2": "1 C at 1.21 Å", "N1": "3 C (1 at 1.40, 1 at 1.41 and 1 at 1.43 Å)", "N2": "2 C at 1.32 and 1.35 Å (116° apart)", "N3": "1 H at 1.04 Å and 2 C at 1.37 Å (C–N–C 111°)", "Br": "1 C at 1.89 Å"}, "lowest_mixture_of_other_formulas": [{"formula": "C3H3O3N3", "space_group": "C2/c", "share_of_atoms": 0.4, "formation_energy_eV_per_atom": -0.711, "structure_is_from": "the Materials Project"}, {"formula": "NH4Br", "space_group": "P-43m", "share_of_atoms": 0.3, "formation_energy_eV_per_atom": -0.6, "structure_is_from": "the Materials Project"}, {"formula": "C", "share_of_atoms": 0.3}], "energy_above_that_mixture_meV_per_atom": 235}, "measured": ["Measured at 298 K: a = 4.830 Å, b = 9.645 Å, c = 9.809 Å, α = 81.54°, β = 85.74° and γ = 89.68° (Dahmani et al., Acta Crystallographica E, 2011; COD 2230286). The relaxed volume is 6.6% smaller. In the measured cell, the relaxed fractional coordinates put every atom but H within 0.10 Å of its measured place, and every H within 0.28 Å. A measured place of H is often rough, above all where it was found with X-rays, which hardly see H and put it too near the atom that it is bonded to.", "Measured: volume 11.27 Å³/atom (298 K, diffraction)."], "notes_on_the_results": {"notes": ["DFT reaches this structure both by itself and after a learned potential has taken the relaxation's first steps. No distortion of lower symmetry was looked for, except any that an order of spins or orbitals brings, so the crystal may be unstable against one.", "Its volume ends 7% smaller than in the measured structure from which it began. The calculation leaves out thermal and zero-point expansion.", "The strongest bonds, judged by their lengths, form separate C₈H₆O₂N₃Br groups, and the shortest contact between those is H–N at 1.79 Å. Between atoms other than H it is O–O at 2.78 Å.", "No moments survive from a start with parallel spins.", "The band gap is indirect, from the zone-boundary point k = (0.5, 0, 0) to the zone-boundary point k = (0, 0.5, 0.5). The least direct gap lies at the zone-boundary point k = (0.5, −0.5, 0). Here k is in the reciprocal axes of the conventional cell."]}, "run_times": {"relaxation_and_ground_state": ["The learned potential PET-MAD, first guess at the structure, which DFT may not use (40 atoms): 40 s on 4 vCPUs (AMD EPYC).", "r²SCAN+rVV10 single point, 2 runs (40 atoms, 20 k-points, spin-polarised): 14 to 22 s each on 16 vCPUs (Intel Xeon).", "r²SCAN+rVV10 relaxation, 4 runs (40 atoms): from 12 s (24 k-points, 2 steps) to 23 s (20 k-points, 15 steps) on 16 vCPUs (Intel Xeon), summing to 77 s.", "r²SCAN+rVV10 single point with band energies, 3 runs (40 atoms, 24 k-points): from 8 s (bands at 15 k-points) to 26 s (bands at 51 k-points) on 16 vCPUs (Intel Xeon), summing to 54 s.", "Together these used 47 vCPU-minutes."]}}